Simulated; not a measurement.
{"formula": "IrSbP", "space_group": "P2_1/c", "property": "point defect", "of": {"defect": "Ir vacancy"}, "method": {"name": "r²SCAN supercell at one k-point, searched from several starting structures in PBEsol, corrected for its size, and set against HSE06's band edges", "program": "VASP 6.6.1, with our DFT code for the band edges and the permittivity, and pydefect 0.10.1 for the correction"}, "notes": ["Charges from +3 to −3 were calculated, in a supercell of 72 atoms whose images lie 11.7 Å apart. There, at one mean-value k-point, away from Γ, VASP relaxed 18 defect structures with PBEsol, and then, with r²SCAN, the best at each charge that the defect held. A relaxation stops, often at its first step in the second functional, once it is predicted to gain under 4 meV more in the first or 8 meV in the second, and that gain is counted. One that runs out of steps may have up to 50 meV left. The size correction (after Kumagai and Oba) uses a static permittivity of 24 to 25 by axis.", "Two or more of the vacancy's holes can bond the anions around it in many ways, and the search began from few of those. In our tests on cations' vacancies a wider one lowered some states by over 1 eV, and changed the stable charges of 25 of 38, mostly by adding a positive one low in the gap. So at the charges that hold that many holes the energy may be too high, and a stable charge or a level may be missing or wrong."], "caution": "Some of these results are doubtful; see the notes after them.", "structure": {"cell": {"a": 6.246, "b": 6.19, "c": 6.265, "beta": 112.44}, "sites": [["Ir", "4e", 0.2058, 0.0168, 0.2018], ["Sb", "4e", 0.3434, 0.623, 0.1372], ["P", "4e", 0.1487, 0.136, 0.8254]], "relaxed_in": "r²SCAN", "starting_structure": "a calculated one from the Alexandria database"}, "values": {"host_band_gap_eV": 1.46, "stable_charges": [0, -1, -2], "further_charges_may_be_stable": true, "transition_levels": [{"charges": "0/-1", "above_valence_band_eV": 0.77, "below_conduction_band_eV": 0.69}, {"charges": "-1/-2", "above_valence_band_eV": 0.95, "below_conduction_band_eV": 0.51}], "formation_energy_with_fermi_level_at_valence_band_top_eV": {"0": 4.19, "-1": 4.96, "-2": 5.92}, "formation_energy_with_fermi_level_in_mid_gap_eV": 4.19, "growth_for_these_energies": {"favours_the_defect": "most", "chemical_potentials_from_elements_at_0_K_eV": {"Ir": -0.88}, "in_equilibrium_with": ["solid IrP₂ from the Materials Project", "solid IrSb₃ from the Materials Project"]}, "opposite_growth": {"chemical_potentials_from_elements_at_0_K_eV": {"Ir": -0.1}, "in_equilibrium_with": ["solid IrSb₂ from the Materials Project", "solid Ir₂P from the Materials Project"], "adds_to_formation_energy_eV": 0.78}, "unpaired_electrons": {"0": 1, "-1": null, "-2": 1}, "capture_of_a_carrier": {"charge_before": -1, "captures": "hole", "zero_phonon_line_eV": 0.77, "relaxation_energy_eV": 0.11, "mean_phonon_energy_meV": 26, "huang_rhys_factor": 4.3, "classical_barrier_to_nonradiative_capture_eV": 0.96, "emission_peak_if_radiative_eV": 0.66, "emission_width_at_300_K_eV": 0.19}}, "ground_state": {"method": "r²SCAN", "program": "our DFT code", "energy_above_hull_meV_per_atom": 0, "magnetic_order": "none"}, "notes_on_the_results": {"notes": ["Aligned by the mean electrostatic potential, HSE06's valence-band top lies 0.22 eV below r²SCAN's, and its conduction-band bottom 0.14 eV above r²SCAN's, whose gap is 1.10 eV with the supercell's settings. These values leave out spin–orbit coupling, which narrows the ground state's gap by 0.05 eV. Unless it is said below, a deep level stays put while those edges move, so its depth changes by that edge's shift.", "At a charge of 0, with one unpaired electron and 38% of the atoms' spin on one Sb and two P, its 3 nearest P (at first 2.36 Å away) move by under 0.05 Å on average, its 3 nearest Sb (at first 2.67 Å away) move about 0.1 Å inwards, and its nearest Ir (at first 2.84 Å away) moves by under 0.05 Å on average. At a charge of −1, with two unpaired electrons and 42% of the atoms' spin on two P and three Sb, its 3 nearest P (at first 2.36 Å away) move about 0.05 Å inwards, its 3 nearest Sb (at first 2.67 Å away) move about 0.1 Å inwards, and its nearest Ir (at first 2.84 Å away) moves by under 0.05 Å on average. At a charge of −2, with one unpaired electron, its 3 nearest P (at first 2.36 Å away) move about 0.05 Å inwards, its 3 nearest Sb (at first 2.67 Å away) move about 0.1 Å inwards, and its nearest Ir (at first 2.84 Å away) moves about 0.05 Å inwards.", "At a charge of −1 the defect can capture a hole from the valence-band top, which frees 0.77 eV. The atoms then move, by 1.4 amu^½ Å in mass-weighted distance, and give 0.11 eV to phonons, so the emission peaks at 0.66 eV. Of that relaxation, 0.02 eV is the correction for the cell's size, mostly for the ions' polarisation beyond it. The motion and its forces are only those within the cell. By the forces that set off that motion, the phonons' mean energy is 26 meV, and so the Huang–Rhys factor is 4.3. That makes the band 0.13 eV wide at half its height in the cold, and 0.19 eV at 300 K. The two states' parabolas cross 0.96 eV up, which is the classical barrier to capture without light. Any error in HSE06's gap passes into these energies. Stiff modes rule the phonons' mean energy, so the Huang–Rhys factor is a lower bound. In our tests in GaN, this method's emission peaks were 0.15 to 0.9 eV too low.", "The spin isn't settled, since with no unpaired electrons the charge of −1 lies only about 0.07 eV higher than with two.", "These further numbers aren't settled. States at a charge of +1 and −3 aren't counted, since a carrier is too loosely held for this method to be trusted on its energy. If they are counted, then by r²SCAN's own states, at +1, 0, −1, −2 and −3, (+1/0) lies 0.13 eV above the valence-band top, and (−2/−3) lies 0.03 eV below the conduction-band bottom. A carrier in a wide orbital is counted from its band edge there, and moves with it from r²SCAN to HSE06. The energy of so spread an electron depends on the cell. At its one k-point, the perfect crystal's lowest empty level lies 0.03 eV above the conduction-band bottom. The energy of so spread a hole depends on the cell. At its one k-point, the perfect crystal's highest filled level lies 0.03 eV below the valence-band top.", "The charge −1 is stable by only 0.09 eV, which is within this method's error, so it may not be stable at all. Each charge's spin was chosen at a k-point that splits degenerate levels, and in PBEsol unless another came close there, so a higher one may be the true one.", "The remaining notes are on the crystal's structure and ground state.", "Without spin–orbit coupling, a narrow gap in r²SCAN of a compound of Sb, Te, Hg or Tl can be too wide as well as too narrow."], "on_the_method": {"known_error": "This sort of defect wasn't checked systematically, but donors' levels deeper than 0.1 eV were 0.4 eV from measured ones on average, and anion vacancies' 0.6 eV; formation energies were 0.5 eV off for Schottky and Frenkel pairs, nearly all in halides, and a like calculation of neutral oxygen vacancies was 0.8 eV off."}}, "run_times": {"this_property": ["Our DFT code, r²SCAN single point (12 atoms, 48 k-points): 11 s on 4 vCPUs (Intel Xeon).", "Our DFT code, HSE06 single point with band energies (12 atoms, 72 k-points, bands at 7 k-points): 3.3 min on 16 vCPUs (AMD EPYC).", "Our DFT code, r²SCAN single point with band energies (12 atoms, 96 k-points, bands at 4 k-points): 18 s on 4 vCPUs (AMD EPYC).", "Our DFT code, r²SCAN DFPT Γ-point phonons, permittivity and Born charges with their ground state (12 atoms, 5×5×5 k-mesh, further k-points of its own for the field's response): 1.9 min on 16 vCPUs (AMD EPYC).", "pydefect, finite-size charge corrections, 23 runs: 2 to 3 s each on 4 vCPUs (AMD EPYC), summing to 53 s.", "Its runs, timed or not, include those on the perfect crystal, and any on an element, but not those behind its hull of competing phases."]}}